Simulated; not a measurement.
{"formula": "Y3Ni6Ge2", "space_group": "Im-3m", "property": "relaxed structure and formation energy", "method": {"name": "r²SCAN", "program": "dft", "known_error": "On alloys and other crystals with few anions or none in our tests, it missed measured formation enthalpies by 0.05 eV per atom and volumes by 1.5% on average. Its competing phases and elements may have used any of our builds. Put on one zero, their energies agreed within 0.13 meV per atom in nine of ten, but about one magnetic run in fifty ended in another state."}, "notes": ["A learned potential took the relaxation's first steps, and DFT finished it. No distortion of lower symmetry was looked for, except any that an order of spins or orbitals brings, so the crystal may be unstable against one.", "The hull is built from a list of measured and predicted phases of these elements, in the same method. Most of those were relaxed by a learned potential and then loosely by DFT, which in a few left the potential's cell as it was.", "In our tests the cohesive energies of 22 transition metals missed by 0.4 eV per atom on average, and a compound carries its elements' errors in proportion.", "The states at the Fermi level are averaged over about 0.1 eV.", "The formation energy is relative to hcp Y (ferromagnetic in r²SCAN, unlike the real metal; the moments lower that metal by about 40 meV per Y atom), ferromagnetic fcc Ni and diamond Ge.", "Our list of phases has no other structure of this formula, so none was compared."], "values": {"formation_energy_eV_per_atom": -0.562, "energy_above_hull_meV_per_atom": 36, "cohesive_energy_eV_per_atom": 4.93, "band_gap_eV": 0.0, "states_at_fermi_level_per_eV_per_atom": 0.3, "unenhanced_sommerfeld_coefficient_mJ_per_K2_per_mol_of_atoms": 0.71, "density_g_per_cm3": 7.42, "volume_Å3_per_atom": 15.54, "magnetic_order": "none", "dimensions_of_bonding": 3, "is_polar": false, "nearest_neighbours_Å": {"Ni–Ge": 2.44, "Y–Ni": 2.79}, "neighbours": {"Y": "8 Ni (4 at 2.79 and 4 at 2.97 Å), 4 Ge at 3.13 Å and 4 Y at 3.59 Å", "Ni": "2 Ge at 2.44 Å, 6 Ni (4 at 2.54 and 2 at 2.93 Å) and 4 Y (2 at 2.79 and 2 at 2.97 Å)", "Ge": "6 Ni at 2.44 Å and 6 Y at 3.13 Å [icosahedron]"}, "lowest_mixture_of_other_formulas": [{"formula": "YNiGe", "space_group": "Pnma", "share_of_atoms": 0.545, "formation_energy_eV_per_atom": -0.831, "structure_is_from": "the Materials Project"}, {"formula": "Y5Ni19", "space_group": "R-3m", "share_of_atoms": 0.364, "formation_energy_eV_per_atom": -0.325, "structure_is_by_analogy": true}, {"formula": "YNi5", "space_group": "P6/mmm", "share_of_atoms": 0.091, "formation_energy_eV_per_atom": -0.292, "structure_is_from": "the Materials Project"}], "energy_above_that_mixture_meV_per_atom": 36}, "structure": {"cell": {"a": 8.81}, "sites": [["Y", "12e", 0.2882, 0, 0], ["Ni", "24h", 0, 0.3338, 0.3338], ["Ge", "8c", 0.25, 0.25, 0.25]], "relaxed_in": "r²SCAN", "before_relaxation": {"source": "a calculated one from the Alexandria database", "space_group": "Im-3m", "cell": {"a": 8.883}, "sites": [["Y", "12e", 0.2865, 0, 0], ["Ni", "24h", 0, 0.3343, 0.3343], ["Ge", "8c", 0.25, 0.25, 0.25]]}}, "notes_on_the_results": {"notes": ["The relaxed crystal is itself among the listed phases, one from Alexandria.", "No lower state came from starting with parallel spins."]}, "run_times": {"relaxation_and_ground_state": ["The learned potential PET-OMat, first guess at the structure, which DFT may not use (22 atoms): 12 s on 4 vCPUs (Intel Xeon).", "r²SCAN single point, 5 runs (22 atoms): from 8 s (5×5×5 k-mesh, light settings) to 32 s (3×3×3 k-mesh, spin-polarised) on 4 vCPUs, summing to 97 s.", "r²SCAN relaxation (22 atoms, 5×5×5 k-mesh, 5 steps): 28 s on 4 vCPUs (Intel Xeon 6975P-C).", "r²SCAN single point with band energies (22 atoms, 5×5×5 k-mesh, bands at 47 k-points): 29 s on 4 vCPUs (AMD EPYC).", "Together these used 11 vCPU-minutes."]}}